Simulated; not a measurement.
{"series": "A molecule breaks one of a surface atom's bonds (the etchant: HF; the surface: Si₀.₅Ge₀.₅(100)-(2×1), with one H on each dimer atom; the site: 2; the bond: to *Si (a back bond); the atom's end groups: F₂; the atom's bonds to the solid: 2; the earlier steps: 1 × HF)", "what_changes": "the proton's relay", "about": "These values are gathered from the members' own records, and the series may have further members that aren't given here. A pair of members is compared in the methods that have both. The methods disagree on it if two put it in opposite orders, each by more than any stated margin, and it's otherwise too close to tell if one is within that margin. Signs are counted likewise. A percentage is null where the mean size is within the margin. Agreement between methods doesn't show that they're right.", "quantities": [{"quantity": "the barrier from the lowest earlier minimum on the surface to the saddle, in eV", "methods_and_checks": ["Plane-wave PAW DFT on slabs in VASP 6.6.1, with no zero-point terms. A learned potential proposed the structures, r²SCAN+rVV10 converged them, and any other method is a single point on those. Where 17 saddles from the same search were set against experiments, mostly for small molecules on silicon and metals, r²SCAN+rVV10's energy from the gas was off by 0.38 eV on average (70% of their mean size), and too low in 16. Against seven measured activation energies of eliminations from silanes, halodisilanes and germanes in the gas, r²SCAN+rVV10 with zero-point terms was off by 0.18 eV on average (8%), and missed our mark on the changes between like reactions (0.28 eV off, or about 100% of their mean size). On those molecules ωB97M-V (7%) and CCSD(T) (5%) met our marks. The highest step of one atom's removal didn't predict the measured activation energies of eight whole etches of Si and SiO₂, and missed our mark. Three of those, all by halogens or their atoms, had a stage for which no path to a stable product was found, and the other five were off by 0.8 eV on average (about 80%). These checks, and any counts of repeated searches, are from calculations in our DFT code, another code. The quickest 26 of 28 steps that were searched afresh in both codes had the same sort of outcome, though in one a search found only a part of the path. Their r²SCAN+rVV10 barriers and other energies differed by a mean 0.018 eV (under 2%), and by at most 0.05 eV but for two reaction energies (0.13 and 0.28 eV), whose searches probably found different products. The other 2 weren't compared. RPBE has no dispersion term, so can put a state that dispersion binds, as it does a large adsorbed molecule, far too high. The methods' agreement is therefore also counted without it. A value “on a cluster” is a hybrid's on the slab, corrected to the named method on a cluster that is cut from it, and so isn't independent of that hybrid's."], "members": [{"member": "H₂O", "note": "Its own record lists a doubt.", "r²SCAN+rVV10": 1.19, "HSE06-D3(BJ)": 1.36, "rev-vdW-DF2": 1.18, "RPBE": 1.42, "ωB97M-V on a cluster": 1.4}, {"member": "none", "note": "Its own record lists a doubt.", "r²SCAN+rVV10": 1.46, "CCSD(T) on a cluster": 1.87, "HSE06-D3(BJ)": 1.68, "rev-vdW-DF2": 1.44, "RPBE": 1.53, "ωB97M-V on a cluster": 1.75}], "agreement": {"margin": 0.03, "all methods but RPBE and ωB97M-V on a cluster and CCSD(T) on a cluster": {"on_each_member's_sign": {"agree": 2, "disagree": 0}, "on_each_pair's_order": {"agree": 1, "disagree": 0}}, "all methods": {"on_each_member's_sign": {"agree": 2, "disagree": 0}, "on_each_pair's_order": {"agree": 1, "disagree": 0}}, "HSE06-D3(BJ) against r²SCAN+rVV10": {"on_each_member's_sign": {"agree": 2, "disagree": 0}, "on_each_pair's_order": {"agree": 1, "disagree": 0}, "mean_difference": 0.195, "mean_absolute_difference_as_percent_of_the_mean_size": 14.7, "mean_absolute_difference_in_changes_between_members_as_percent_of_their_mean_size": 18.5}, "rev-vdW-DF2 against r²SCAN+rVV10": {"on_each_member's_sign": {"agree": 2, "disagree": 0}, "on_each_pair's_order": {"agree": 1, "disagree": 0}, "mean_difference": -0.015, "mean_absolute_difference_as_percent_of_the_mean_size": 1.1, "mean_absolute_difference_in_changes_between_members_as_percent_of_their_mean_size": 3.7}, "RPBE against r²SCAN+rVV10": {"on_each_member's_sign": {"agree": 2, "disagree": 0}, "on_each_pair's_order": {"agree": 1, "disagree": 0}, "mean_difference": 0.15, "mean_absolute_difference_as_percent_of_the_mean_size": 11.3, "mean_absolute_difference_in_changes_between_members_as_percent_of_their_mean_size": 59.3}, "ωB97M-V on a cluster against r²SCAN+rVV10": {"on_each_member's_sign": {"agree": 2, "disagree": 0}, "on_each_pair's_order": {"agree": 1, "disagree": 0}, "mean_difference": 0.25, "mean_absolute_difference_as_percent_of_the_mean_size": 18.9, "mean_absolute_difference_in_changes_between_members_as_percent_of_their_mean_size": 29.6}}}, {"quantity": "the largest rise on the whole way from the reactants to the products, any desorption included, in eV", "methods_and_checks": ["Plane-wave PAW DFT on slabs in VASP 6.6.1, with no zero-point terms. A learned potential proposed the structures, r²SCAN+rVV10 converged them, and any other method is a single point on those. Where 17 saddles from the same search were set against experiments, mostly for small molecules on silicon and metals, r²SCAN+rVV10's energy from the gas was off by 0.38 eV on average (70% of their mean size), and too low in 16. Against seven measured activation energies of eliminations from silanes, halodisilanes and germanes in the gas, r²SCAN+rVV10 with zero-point terms was off by 0.18 eV on average (8%), and missed our mark on the changes between like reactions (0.28 eV off, or about 100% of their mean size). On those molecules ωB97M-V (7%) and CCSD(T) (5%) met our marks. The highest step of one atom's removal didn't predict the measured activation energies of eight whole etches of Si and SiO₂, and missed our mark. Three of those, all by halogens or their atoms, had a stage for which no path to a stable product was found, and the other five were off by 0.8 eV on average (about 80%). These checks, and any counts of repeated searches, are from calculations in our DFT code, another code. The quickest 26 of 28 steps that were searched afresh in both codes had the same sort of outcome, though in one a search found only a part of the path. Their r²SCAN+rVV10 barriers and other energies differed by a mean 0.018 eV (under 2%), and by at most 0.05 eV but for two reaction energies (0.13 and 0.28 eV), whose searches probably found different products. The other 2 weren't compared. RPBE has no dispersion term, so can put a state that dispersion binds, as it does a large adsorbed molecule, far too high. The methods' agreement is therefore also counted without it. A value “on a cluster” is a hybrid's on the slab, corrected to the named method on a cluster that is cut from it, and so isn't independent of that hybrid's."], "members": [{"member": "H₂O", "note": "Its own record lists a doubt.", "r²SCAN+rVV10": 1.19, "HSE06-D3(BJ)": 1.36, "rev-vdW-DF2": 1.18, "RPBE": 1.42, "ωB97M-V on a cluster": 1.4}, {"member": "none", "note": "Its own record lists a doubt.", "r²SCAN+rVV10": 1.46, "CCSD(T) on a cluster": 1.87, "HSE06-D3(BJ)": 1.68, "rev-vdW-DF2": 1.44, "RPBE": 1.53, "ωB97M-V on a cluster": 1.75}], "agreement": {"margin": 0.03, "all methods but RPBE and ωB97M-V on a cluster and CCSD(T) on a cluster": {"on_each_member's_sign": {"agree": 2, "disagree": 0}, "on_each_pair's_order": {"agree": 1, "disagree": 0}}, "all methods": {"on_each_member's_sign": {"agree": 2, "disagree": 0}, "on_each_pair's_order": {"agree": 1, "disagree": 0}}, "HSE06-D3(BJ) against r²SCAN+rVV10": {"on_each_member's_sign": {"agree": 2, "disagree": 0}, "on_each_pair's_order": {"agree": 1, "disagree": 0}, "mean_difference": 0.195, "mean_absolute_difference_as_percent_of_the_mean_size": 14.7, "mean_absolute_difference_in_changes_between_members_as_percent_of_their_mean_size": 18.5}, "rev-vdW-DF2 against r²SCAN+rVV10": {"on_each_member's_sign": {"agree": 2, "disagree": 0}, "on_each_pair's_order": {"agree": 1, "disagree": 0}, "mean_difference": -0.015, "mean_absolute_difference_as_percent_of_the_mean_size": 1.1, "mean_absolute_difference_in_changes_between_members_as_percent_of_their_mean_size": 3.7}, "RPBE against r²SCAN+rVV10": {"on_each_member's_sign": {"agree": 2, "disagree": 0}, "on_each_pair's_order": {"agree": 1, "disagree": 0}, "mean_difference": 0.15, "mean_absolute_difference_as_percent_of_the_mean_size": 11.3, "mean_absolute_difference_in_changes_between_members_as_percent_of_their_mean_size": 59.3}, "ωB97M-V on a cluster against r²SCAN+rVV10": {"on_each_member's_sign": {"agree": 2, "disagree": 0}, "on_each_pair's_order": {"agree": 1, "disagree": 0}, "mean_difference": 0.25, "mean_absolute_difference_as_percent_of_the_mean_size": 18.9, "mean_absolute_difference_in_changes_between_members_as_percent_of_their_mean_size": 29.6}}}, {"quantity": "the saddle's energy from the gas, in eV", "methods_and_checks": ["Plane-wave PAW DFT on slabs in VASP 6.6.1, with no zero-point terms. A learned potential proposed the structures, r²SCAN+rVV10 converged them, and any other method is a single point on those. Where 17 saddles from the same search were set against experiments, mostly for small molecules on silicon and metals, r²SCAN+rVV10's energy from the gas was off by 0.38 eV on average (70% of their mean size), and too low in 16. Against seven measured activation energies of eliminations from silanes, halodisilanes and germanes in the gas, r²SCAN+rVV10 with zero-point terms was off by 0.18 eV on average (8%), and missed our mark on the changes between like reactions (0.28 eV off, or about 100% of their mean size). On those molecules ωB97M-V (7%) and CCSD(T) (5%) met our marks. The highest step of one atom's removal didn't predict the measured activation energies of eight whole etches of Si and SiO₂, and missed our mark. Three of those, all by halogens or their atoms, had a stage for which no path to a stable product was found, and the other five were off by 0.8 eV on average (about 80%). These checks, and any counts of repeated searches, are from calculations in our DFT code, another code. The quickest 26 of 28 steps that were searched afresh in both codes had the same sort of outcome, though in one a search found only a part of the path. Their r²SCAN+rVV10 barriers and other energies differed by a mean 0.018 eV (under 2%), and by at most 0.05 eV but for two reaction energies (0.13 and 0.28 eV), whose searches probably found different products. The other 2 weren't compared. RPBE has no dispersion term, so can put a state that dispersion binds, as it does a large adsorbed molecule, far too high. The methods' agreement is therefore also counted without it. A value “on a cluster” is a hybrid's on the slab, corrected to the named method on a cluster that is cut from it, and so isn't independent of that hybrid's."], "members": [{"member": "H₂O", "note": "Its own record lists a doubt.", "r²SCAN+rVV10": 0.32, "HSE06-D3(BJ)": 0.62, "rev-vdW-DF2": 0.42, "RPBE": 1.28, "ωB97M-V on a cluster": 0.68}, {"member": "none", "note": "Its own record lists a doubt.", "r²SCAN+rVV10": 1.16, "CCSD(T) on a cluster": 1.64, "HSE06-D3(BJ)": 1.42, "rev-vdW-DF2": 1.19, "RPBE": 1.54, "ωB97M-V on a cluster": 1.5}], "agreement": {"margin": 0.03, "all methods but RPBE and ωB97M-V on a cluster and CCSD(T) on a cluster": {"on_each_member's_sign": {"agree": 2, "disagree": 0}, "on_each_pair's_order": {"agree": 1, "disagree": 0}}, "all methods": {"on_each_member's_sign": {"agree": 2, "disagree": 0}, "on_each_pair's_order": {"agree": 1, "disagree": 0}}, "HSE06-D3(BJ) against r²SCAN+rVV10": {"on_each_member's_sign": {"agree": 2, "disagree": 0}, "on_each_pair's_order": {"agree": 1, "disagree": 0}, "mean_difference": 0.28, "mean_absolute_difference_as_percent_of_the_mean_size": 37.8, "mean_absolute_difference_in_changes_between_members_as_percent_of_their_mean_size": 4.8}, "rev-vdW-DF2 against r²SCAN+rVV10": {"on_each_member's_sign": {"agree": 2, "disagree": 0}, "on_each_pair's_order": {"agree": 1, "disagree": 0}, "mean_difference": 0.065, "mean_absolute_difference_as_percent_of_the_mean_size": 8.8, "mean_absolute_difference_in_changes_between_members_as_percent_of_their_mean_size": 8.3}, "RPBE against r²SCAN+rVV10": {"on_each_member's_sign": {"agree": 2, "disagree": 0}, "on_each_pair's_order": {"agree": 1, "disagree": 0}, "mean_difference": 0.67, "mean_absolute_difference_as_percent_of_the_mean_size": 90.5, "mean_absolute_difference_in_changes_between_members_as_percent_of_their_mean_size": 69.0}, "ωB97M-V on a cluster against r²SCAN+rVV10": {"on_each_member's_sign": {"agree": 2, "disagree": 0}, "on_each_pair's_order": {"agree": 1, "disagree": 0}, "mean_difference": 0.35, "mean_absolute_difference_as_percent_of_the_mean_size": 47.3, "mean_absolute_difference_in_changes_between_members_as_percent_of_their_mean_size": 2.4}}}, {"quantity": "the adsorption energy, in eV", "methods_and_checks": ["Plane-wave PAW DFT on slabs in VASP 6.6.1, with no zero-point terms. A learned potential proposed the structures, r²SCAN+rVV10 converged them, and any other method is a single point on those. Where 17 saddles from the same search were set against experiments, mostly for small molecules on silicon and metals, r²SCAN+rVV10's energy from the gas was off by 0.38 eV on average (70% of their mean size), and too low in 16. Against seven measured activation energies of eliminations from silanes, halodisilanes and germanes in the gas, r²SCAN+rVV10 with zero-point terms was off by 0.18 eV on average (8%), and missed our mark on the changes between like reactions (0.28 eV off, or about 100% of their mean size). On those molecules ωB97M-V (7%) and CCSD(T) (5%) met our marks. The highest step of one atom's removal didn't predict the measured activation energies of eight whole etches of Si and SiO₂, and missed our mark. Three of those, all by halogens or their atoms, had a stage for which no path to a stable product was found, and the other five were off by 0.8 eV on average (about 80%). These checks, and any counts of repeated searches, are from calculations in our DFT code, another code. The quickest 26 of 28 steps that were searched afresh in both codes had the same sort of outcome, though in one a search found only a part of the path. Their r²SCAN+rVV10 barriers and other energies differed by a mean 0.018 eV (under 2%), and by at most 0.05 eV but for two reaction energies (0.13 and 0.28 eV), whose searches probably found different products. The other 2 weren't compared. RPBE has no dispersion term, so can put a state that dispersion binds, as it does a large adsorbed molecule, far too high. The methods' agreement is therefore also counted without it. A value “on a cluster” is a hybrid's on the slab, corrected to the named method on a cluster that is cut from it, and so isn't independent of that hybrid's."], "members": [{"member": "H₂O", "note": "Its own record lists a doubt.", "r²SCAN+rVV10": -0.87, "HSE06-D3(BJ)": -0.74, "rev-vdW-DF2": -0.76, "RPBE": -0.14, "ωB97M-V on a cluster": -0.73}, {"member": "none", "note": "Its own record lists a doubt.", "r²SCAN+rVV10": -0.3, "CCSD(T) on a cluster": -0.23, "HSE06-D3(BJ)": -0.25, "rev-vdW-DF2": -0.26, "RPBE": 0.01, "ωB97M-V on a cluster": -0.25}], "agreement": {"margin": 0.03, "all methods but RPBE and ωB97M-V on a cluster and CCSD(T) on a cluster": {"on_each_member's_sign": {"agree": 2, "disagree": 0}, "on_each_pair's_order": {"agree": 1, "disagree": 0}}, "all methods": {"on_each_member's_sign": {"agree": 1, "disagree": 0, "too_close_to_tell": 1}, "on_each_pair's_order": {"agree": 1, "disagree": 0}}, "HSE06-D3(BJ) against r²SCAN+rVV10": {"on_each_member's_sign": {"agree": 2, "disagree": 0}, "on_each_pair's_order": {"agree": 1, "disagree": 0}, "mean_difference": 0.09, "mean_absolute_difference_as_percent_of_the_mean_size": 15.4, "mean_absolute_difference_in_changes_between_members_as_percent_of_their_mean_size": 14.0}, "rev-vdW-DF2 against r²SCAN+rVV10": {"on_each_member's_sign": {"agree": 2, "disagree": 0}, "on_each_pair's_order": {"agree": 1, "disagree": 0}, "mean_difference": 0.075, "mean_absolute_difference_as_percent_of_the_mean_size": 12.8, "mean_absolute_difference_in_changes_between_members_as_percent_of_their_mean_size": 12.3}, "RPBE against r²SCAN+rVV10": {"on_each_member's_sign": {"agree": 1, "disagree": 0, "too_close_to_tell": 1}, "on_each_pair's_order": {"agree": 1, "disagree": 0}, "mean_difference": 0.52, "mean_absolute_difference_as_percent_of_the_mean_size": 88.9, "mean_absolute_difference_in_changes_between_members_as_percent_of_their_mean_size": 73.7}, "ωB97M-V on a cluster against r²SCAN+rVV10": {"on_each_member's_sign": {"agree": 2, "disagree": 0}, "on_each_pair's_order": {"agree": 1, "disagree": 0}, "mean_difference": 0.095, "mean_absolute_difference_as_percent_of_the_mean_size": 16.2, "mean_absolute_difference_in_changes_between_members_as_percent_of_their_mean_size": 15.8}}}, {"quantity": "the reaction energy, in eV", "methods_and_checks": ["Plane-wave PAW DFT on slabs in VASP 6.6.1, with no zero-point terms. A learned potential proposed the structures, r²SCAN+rVV10 converged them, and any other method is a single point on those. Where 17 saddles from the same search were set against experiments, mostly for small molecules on silicon and metals, r²SCAN+rVV10's energy from the gas was off by 0.38 eV on average (70% of their mean size), and too low in 16. Against seven measured activation energies of eliminations from silanes, halodisilanes and germanes in the gas, r²SCAN+rVV10 with zero-point terms was off by 0.18 eV on average (8%), and missed our mark on the changes between like reactions (0.28 eV off, or about 100% of their mean size). On those molecules ωB97M-V (7%) and CCSD(T) (5%) met our marks. The highest step of one atom's removal didn't predict the measured activation energies of eight whole etches of Si and SiO₂, and missed our mark. Three of those, all by halogens or their atoms, had a stage for which no path to a stable product was found, and the other five were off by 0.8 eV on average (about 80%). These checks, and any counts of repeated searches, are from calculations in our DFT code, another code. The quickest 26 of 28 steps that were searched afresh in both codes had the same sort of outcome, though in one a search found only a part of the path. Their r²SCAN+rVV10 barriers and other energies differed by a mean 0.018 eV (under 2%), and by at most 0.05 eV but for two reaction energies (0.13 and 0.28 eV), whose searches probably found different products. The other 2 weren't compared. RPBE has no dispersion term, so can put a state that dispersion binds, as it does a large adsorbed molecule, far too high. The methods' agreement is therefore also counted without it. A value “on a cluster” is a hybrid's on the slab, corrected to the named method on a cluster that is cut from it, and so isn't independent of that hybrid's. A relay comes back unchanged, so it can't change this energy. Any differences here only show which forms of the surface and the product each case's search found."], "members": [{"member": "H₂O", "note": "Its own record lists a doubt.", "r²SCAN+rVV10": -1.31, "HSE06-D3(BJ)": -1.09, "rev-vdW-DF2": -1.12, "RPBE": -0.81, "ωB97M-V on a cluster": -1.33}, {"member": "none", "note": "Its own record lists a doubt.", "r²SCAN+rVV10": -1.31, "CCSD(T) on a cluster": -1.28, "HSE06-D3(BJ)": -1.09, "rev-vdW-DF2": -1.12, "RPBE": -0.81, "ωB97M-V on a cluster": -1.33}], "agreement": {"margin": 0.03, "all methods but RPBE and ωB97M-V on a cluster and CCSD(T) on a cluster": {"on_each_member's_sign": {"agree": 2, "disagree": 0}, "on_each_pair's_order": {"agree": 0, "disagree": 0, "too_close_to_tell": 1}}, "all methods": {"on_each_member's_sign": {"agree": 2, "disagree": 0}, "on_each_pair's_order": {"agree": 0, "disagree": 0, "too_close_to_tell": 1}}, "HSE06-D3(BJ) against r²SCAN+rVV10": {"on_each_member's_sign": {"agree": 2, "disagree": 0}, "on_each_pair's_order": {"agree": 0, "disagree": 0, "too_close_to_tell": 1}, "mean_difference": 0.22, "mean_absolute_difference_as_percent_of_the_mean_size": 16.8, "mean_absolute_difference_in_changes_between_members_as_percent_of_their_mean_size": null}, "rev-vdW-DF2 against r²SCAN+rVV10": {"on_each_member's_sign": {"agree": 2, "disagree": 0}, "on_each_pair's_order": {"agree": 0, "disagree": 0, "too_close_to_tell": 1}, "mean_difference": 0.19, "mean_absolute_difference_as_percent_of_the_mean_size": 14.5, "mean_absolute_difference_in_changes_between_members_as_percent_of_their_mean_size": null}, "RPBE against r²SCAN+rVV10": {"on_each_member's_sign": {"agree": 2, "disagree": 0}, "on_each_pair's_order": {"agree": 0, "disagree": 0, "too_close_to_tell": 1}, "mean_difference": 0.5, "mean_absolute_difference_as_percent_of_the_mean_size": 38.2, "mean_absolute_difference_in_changes_between_members_as_percent_of_their_mean_size": null}, "ωB97M-V on a cluster against r²SCAN+rVV10": {"on_each_member's_sign": {"agree": 2, "disagree": 0}, "on_each_pair's_order": {"agree": 0, "disagree": 0, "too_close_to_tell": 1}, "mean_difference": -0.02, "mean_absolute_difference_as_percent_of_the_mean_size": 1.5, "mean_absolute_difference_in_changes_between_members_as_percent_of_their_mean_size": null}}}]}